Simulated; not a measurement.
{"conductor": "Rh (fcc)", "space_group": "Fm-3m (225)", "shape": "a free-standing (111) film", "atoms_in_the_bare_cut's_repeat": "Rh", "nominal_thickness_nm_at_r²SCAN's_lattice": 0.22, "series": ["The (111) films of Rh (fcc)"], "about": "The ballistic conductance counts the channels that are open along the current, with the atoms at rest. It's the most that this perfect periodic structure could pass, with ideal contacts, and isn't a resistivity: a real line conducts far less once it's longer than a mean free path, and roughness can scatter its surface's states most.", "method": "Plane-wave PAW DFT in VASP, in r²SCAN, PBEsol and RPBE, at 450 eV, with the datasets Rh_pv, about 15 Å of vacuum and no dipole correction. The structure is r²SCAN's, and in PBEsol and RPBE it's scaled evenly to that method's own bulk volume, without being relaxed again. The self-consistent run, which gives the work function, has a Gaussian smearing of 0.06 eV, and k-points that span 60 Å or more. In its fixed potential we took the bands and their slopes at 1392 k-points in r²SCAN, on a mesh that is 4 times as fine near the Fermi level. Our own script then continued each level linearly across its cell of that mesh, found the chemical potential at 300 K, and averaged the number of open channels over the electrons' energies. The bulk's values are calculated likewise, along the same direction. The nominal thickness is that of a layer that holds the conductor's atoms at the bulk's mean volume for an atom. The excess energy is at 0 K, over as much of the bulk crystal as its atoms make. 1 fΩ m² is 10⁻¹⁵ Ω m², and one quantum is 77.5 µS.", "structure_found_by": "It's a flat cut through the crystal. It keeps r²SCAN's bulk lattice along its plane, in the shortest repeat. PBEsol relaxed all its atoms, both as cut and from a shaken start with no symmetry. The shaken one ended no lower, to within 3 meV, so r²SCAN then relaxed the other. Longer repeats and other packings weren't searched, so it needn't be the lowest form, and a real film might reconstruct or break up. r²SCAN's relaxation has 0.1 eV of smearing, and k-points that span 40 Å or more. With those it also tried a start with parallel moments. The cell is 0.219 eV lower with moments, so it was relaxed again with them, and the other methods start from those. Each method's final run also started from larger moments, whose state is taken, with no further relaxation, if it's over 3 meV lower. Another magnetic order may be lower still.", "tests": "Our sums gave free electrons' exact conductance within 1% in one, two and three dimensions, but they can miscount at a node or a small gap, usually upwards, unless the mesh there is very fine. Several metals' bulk conductances are within about 1% of those that a second code, our DFT code, gave by another method, and CoSi's and CuAl2's within 3%. A finer mesh moved most tested bulks' by at most about 1%. In seven films, of Cu, Ru, Mo, NiAl, MoP, CoSi and NbAs, a cutoff of 600 eV, 5 Å more vacuum, denser k-points or a finer mesh for the bands moved r²SCAN's conductance by at most 1.1%, its excess energy by 0.4% and its work function by 0.03 eV (0.7%). ", "lab_check": "The conductance hasn't been checked against measurements. The work functions missed our check, on 24 clean faces of ten elements, in films of 1.5 nm or more, against Derry, Kern and Worth's recommended values (as arXiv:1902.07811 quotes them). On average r²SCAN's were 0.28 eV (5.9%) off, PBEsol's 0.20 eV (4.2%) and RPBE's 0.41 eV (8.7%), mostly too low, where our mark was 5%. Their changes between faces were 38 to 43% off, against a mark of 35%, though about 89% had the right sign.", "doubts": ["Some of these results are doubtful; see the notes after them."], "results": {"r²SCAN": {"ballistic_conductance_along": {"[10-1]": {"in_quanta_of_2e2_over_h_per_nm_of_width": 9.24, "per_area_of_the_cross_section_per_fOhm_m2": 3.26, "the_bulk's_per_fOhm_m2": 2.31, "over_the_bulk's": 1.41, "quanta_with_the_chemical_potential_shifted_by_eV": {"-0.2": 9.12, "-0.1": 9.21, "+0.1": 9.24, "+0.2": 9.07}, "percent_in_the_up_spin": 30, "conductivity_over_the_bulk's_if_all_states_had_one_lifetime": 1.49}, "[1-21]": {"in_quanta_of_2e2_over_h_per_nm_of_width": 9.04, "per_area_of_the_cross_section_per_fOhm_m2": 3.19, "the_bulk's_per_fOhm_m2": 2.31, "over_the_bulk's": 1.38, "quanta_with_the_chemical_potential_shifted_by_eV": {"-0.2": 8.95, "-0.1": 9.02, "+0.1": 9.03, "+0.2": 8.87}, "percent_in_the_up_spin": 30, "conductivity_over_the_bulk's_if_all_states_had_one_lifetime": 1.49}}, "density_of_states_at_the_chemical_potential_per_eV_and_atom_of_the_conductor": 1.83, "the_bulk's_density_of_states": 1.23, "work_function_eV": 5.47, "excess_energy_eV_per_atom": 1.842, "excess_energy_per_nominal_surface_J_m2": 2.35, "moments_in_the_atoms'_spheres_muB": {"least": 1.31, "most": 1.31, "sum": 1.31}}, "PBEsol": {"lengths_scaled_by": 0.9935, "ballistic_conductance_along": {"[10-1]": {"in_quanta_of_2e2_over_h_per_nm_of_width": 9.62, "per_area_of_the_cross_section_per_fOhm_m2": 3.42, "the_bulk's_per_fOhm_m2": 2.33, "over_the_bulk's": 1.47, "quanta_with_the_chemical_potential_shifted_by_eV": {"-0.2": 9.64, "-0.1": 9.59, "+0.1": 9.62, "+0.2": 9.0}, "percent_in_the_up_spin": 32, "conductivity_over_the_bulk's_if_all_states_had_one_lifetime": 1.52}, "[1-21]": {"in_quanta_of_2e2_over_h_per_nm_of_width": 9.42, "per_area_of_the_cross_section_per_fOhm_m2": 3.35, "the_bulk's_per_fOhm_m2": 2.32, "over_the_bulk's": 1.44, "quanta_with_the_chemical_potential_shifted_by_eV": {"-0.2": 9.46, "-0.1": 9.4, "+0.1": 9.43, "+0.2": 8.81}, "percent_in_the_up_spin": 32, "conductivity_over_the_bulk's_if_all_states_had_one_lifetime": 1.52}}, "density_of_states_at_the_chemical_potential_per_eV_and_atom_of_the_conductor": 2.12, "the_bulk's_density_of_states": 1.24, "work_function_eV": 5.75, "excess_energy_eV_per_atom": 2.075, "excess_energy_per_nominal_surface_J_m2": 2.69, "moments_in_the_atoms'_spheres_muB": {"least": 1.2, "most": 1.2, "sum": 1.2}}, "RPBE": {"lengths_scaled_by": 1.0128, "ballistic_conductance_along": {"[10-1]": {"in_quanta_of_2e2_over_h_per_nm_of_width": 9.39, "per_area_of_the_cross_section_per_fOhm_m2": 3.27, "the_bulk's_per_fOhm_m2": 2.26, "over_the_bulk's": 1.45, "quanta_with_the_chemical_potential_shifted_by_eV": {"-0.2": 9.31, "-0.1": 9.36, "+0.1": 9.35, "+0.2": 8.53}, "percent_in_the_up_spin": 31, "conductivity_over_the_bulk's_if_all_states_had_one_lifetime": 1.51}, "[1-21]": {"in_quanta_of_2e2_over_h_per_nm_of_width": 9.2, "per_area_of_the_cross_section_per_fOhm_m2": 3.2, "the_bulk's_per_fOhm_m2": 2.26, "over_the_bulk's": 1.42, "quanta_with_the_chemical_potential_shifted_by_eV": {"-0.2": 9.13, "-0.1": 9.18, "+0.1": 9.17, "+0.2": 8.31}, "percent_in_the_up_spin": 31, "conductivity_over_the_bulk's_if_all_states_had_one_lifetime": 1.51}}, "density_of_states_at_the_chemical_potential_per_eV_and_atom_of_the_conductor": 2.31, "the_bulk's_density_of_states": 1.38, "work_function_eV": 5.37, "excess_energy_eV_per_atom": 1.589, "excess_energy_per_nominal_surface_J_m2": 1.98, "moments_in_the_atoms'_spheres_muB": {"least": 1.24, "most": 1.24, "sum": 1.24}}, "PBEsol+SOC": {"no_result": "It's magnetic in PBEsol, and we added spin–orbit coupling only where there are no moments."}}, "agreement_on_the_conductance_per_area": {"[10-1]": {"range_across_methods_as_percent_of_their_mean": 5, "it_is": "above the bulk's in every method"}, "[1-21]": {"range_across_methods_as_percent_of_their_mean": 5, "it_is": "above the bulk's in every method"}}, "inside_the_film": {"about": "In r²SCAN. The shares of the conductance along [10-1] weigh each state by its projections on the atoms' spheres, which favour d orbitals.", "layers": 1, "percent_of_the_conductance_by_layer_from_the_top": [["Rh", 100.0]]}, "structure_in_r²SCAN": {"repeat_A": [[2.6902, 0.0, 0.0], [1.3451, 2.3298, 0.0]], "currents'_directions": {"[10-1]": [1.0, 0.0, 0.0], "[1-21]": [0.0, -1.0, 0.0]}, "atoms_A": [["Rh", 0.0, 0.0, 7.5]], "their_moments_muB": [1.42]}, "notes_on_the_results": {"doubts": ["It has moments in r²SCAN, unlike the bulk in these runs. r²SCAN tends to overestimate a metal's moments, so they may be too large or spurious."]}, "run_times": ["r²SCAN relaxation of a bulk crystal, in VASP, 2 runs (1 atoms): 15 to 30 s each on 16 vCPUs (AMD EPYC).", "r²SCAN bands of a bulk crystal, in VASP (1 atoms): 231 s on 16 vCPUs (Intel Xeon).", "PBEsol relaxation of a bulk crystal, in VASP, 2 runs (1 atoms): 5 to 12 s each on 16 vCPUs (AMD EPYC).", "PBEsol bands of a bulk crystal, in VASP (1 atoms): 99 s on 16 vCPUs (AMD EPYC).", "RPBE relaxation of a bulk crystal, in VASP, 2 runs (1 atoms): 14 to 16 s each on 16 vCPUs (AMD EPYC).", "RPBE bands of a bulk crystal, in VASP (1 atoms): 103 s on 16 vCPUs (AMD EPYC).", "PBEsol bands with spin–orbit coupling of a bulk crystal, in VASP (1 atoms): 323 s on 16 vCPUs (AMD EPYC).", "PBEsol relaxation of a film, in VASP, 2 runs (1 atoms): 12 to 15 s each on 16 vCPUs (AMD EPYC).", "r²SCAN relaxation of a film, in VASP, 2 runs (1 atoms): 22 to 39 s each on 16 vCPUs (AMD EPYC, Intel Xeon).", "r²SCAN single point of a film, in VASP, 2 runs (1 atoms): 50 to 78 s each on 16 vCPUs (AMD EPYC).", "r²SCAN bands of a film, in VASP (1 atoms): 532 s on 16 vCPUs (AMD EPYC).", "r²SCAN single point of a bulk crystal, in VASP (1 atoms): 71 s on 16 vCPUs (Intel Xeon).", "PBEsol bands of a film, in VASP (1 atoms): 165 s on 16 vCPUs (AMD EPYC).", "PBEsol single point of a film, in VASP (1 atoms): 48 s on 16 vCPUs (AMD EPYC).", "PBEsol single point of a bulk crystal, in VASP (1 atoms): 22 s on 16 vCPUs (AMD EPYC).", "RPBE bands of a film, in VASP (1 atoms): 234 s on 16 vCPUs (AMD EPYC).", "RPBE single point of a film, in VASP (1 atoms): 39 s on 16 vCPUs (AMD EPYC).", "RPBE single point of a bulk crystal, in VASP (1 atoms): 17 s on 16 vCPUs (AMD EPYC)."]}